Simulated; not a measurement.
{"material": "amorphous Zr₀.₈B₀.₂O₁.₆₃N₀.₁₈ on monolayer MoS₂", "family": "amorphous insulators on monolayer channels", "design": {"channel": "MoS2", "host": "Zr", "guest": "B", "share": 0.2, "nitrogen": 0.1}, "what": "one periodic stack of amorphous Zr₀.₈B₀.₂O₁.₆₃N₀.₁₈ and monolayer MoS₂, with two interfaces", "formula": "Mo12Zr33B8H8N8O70S24", "method": "A stack is periodic, with one perfect trigonal prismatic sheet of 12 formula units between the two faces of a film of the insulator. The film was melted and quenched alone by the learned potential PET-MAD, with every mass set to 25 u, and four hydrogens on each face, which extra anions balance (two H₂O in an oxide). Restraints kept it within 21 Å, the anions apart, and each hydrogen on an anion near its face. That potential, with D3's dispersion, laid the sheet on the film and set the stack's height. Then r²SCAN+rVV10 relaxed its atoms for up to about eight steps at Γ, and r²SCAN at one other k-point lined up the sheet and the film's middle by the potentials at their atoms. The insulator's edges are medians over 6 cells of the glass alone, which PET-MAD quenched and r²SCAN relaxed. They are from PBE0 with 1/ε∞ of exact exchange, in one snapshot of PET-MAD's zero-point and 300 K vibrations. The sheet is cut from the 2H crystal, as r²SCAN+rVV10 relaxes that. Its edges are the free sheet's in HSE06, each moved as spin–orbit coupling moves r²SCAN's. The code is our DFT code, but for the crystal, the spin–orbit shifts and the glass's ε∞, which are VASP's.", "check_against_measurements": {"summary": "This method failed its check, against 20 barriers for holes by photoemission on MoS₂ and WS₂ of one or more layers. A change of insulator was 1.31 eV off (root mean square), where 0.5 was allowed and predicting no change gives 1.28. The values were 1.0 eV off, and the worst, one each of TiO₂ and ZnO, 2.5 eV. Three changes of channel on silica were 0.95 eV off, against 0.57. Six conduction edges by internal photoemission were from 0.4 eV too low to 1.4 eV too high. These figures are from before hydrogen was tethered to the anions in the melt. The channel's gap, which the barrier for electrons subtracts, is unchecked, as are the density, the permittivity and the bonds.", "properties": {}}, "caveats": ["The barriers rest on the dipoles of the film's faces, which the potential and the assumed amount of hydrogen set, and the standard errors leave that out. The potential feels no long-range field, and nothing keeps a film unpolarised. So a stack's barriers are for the film's middle, between faces whose own can differ by 2 eV. An insulator that is grown on a sheet may meet it quite differently, and its screening of the sheet's gap isn't included.", "A stack has a gap if r²SCAN gives it over 0.3 eV at its one k-point. The others are averaged in, and the mean is unsound if they are the majority.", "By our own rule, a cell is partly crystallised if its cations' strongest Bragg peak is over half a perfect crystal's. Glassy ones have 0.15 to 0.4 of it, and some lie between.", "The hybrid's gaps of these glasses can miss those of real films by about 2 eV either way. Silica's is 9.9 eV against a measured 8.9 (Afanas'ev and Stesmans, 2000).", "The quick quench leaves defects in some films, such as molecules of water, or silicon with under four anions."], "against_photoemission": "This very pair wasn't compared. In the check's ZrO₂ on monolayer MoS₂, the barrier for holes is 1.51 eV below one group's measured value. In the check's ZrO₂ on multilayer MoS₂, the barrier for holes is 0.23 eV above one group's measured value. Those two groups' measurements conflict by about 1.7 eV, once the calculated change with thickness is allowed for. Nitrogen moves the valence edge, and this design may miss by another amount.", "this_stack": {"electron_barrier_ev": 1.921, "hole_barrier_ev": 0.973, "r2scan_gap_at_one_k_point_ev": 1.482}, "mean_of_all_stacks": {"electron_barrier_ev": 1.737, "hole_barrier_ev": 1.161, "percent_with_a_gap": 100.0}, "partly_crystallised": false, "strongest_bragg_peak_of_the_cations": 0.242, "closest_pair_across_without_hydrogen": {"atoms": "S–O", "angstrom": 2.99}, "hydrogens_on_no_anion": 0, "oxygens_with_two_or_more_hydrogens": 0, "quench_ps": 14.7, "structure_from_learned_potential": {"lattice_angstrom": [[11.0, 0.0, 0.0], [-5.5, 9.526, 0.0], [0.0, 0.0, 25.092]], "sites_fractional": [["Mo", 0.1692, 0.6796, 0.0645], ["S", 0.8348, 0.3444, 0.0021], ["S", 0.8361, 0.3474, 0.126], ["Mo", 0.3369, 0.0134, 0.0638], ["S", 0.0034, 0.6777, 0.0012], ["S", 0.0008, 0.6807, 0.1251], ["Mo", 0.1689, 0.1803, 0.0623], ["S", 0.8343, 0.8466, 0.0004], ["S", 0.8372, 0.8488, 0.1226], ["Mo", 0.3364, 0.5127, 0.0642], ["S", 0.0017, 0.181, 0.001], ["S", 0.003, 0.1792, 0.1252], ["Mo", 0.5032, 0.8464, 0.065], ["S", 0.1698, 0.5133, 0.0033], ["S", 0.1691, 0.5127, 0.1263], ["Mo", 0.5025, 0.3452, 0.0633], ["S", 0.1711, 0.0135, 0.0005], ["S", 0.1657, 0.0119, 0.123], ["Mo", 0.6684, 0.6784, 0.0628], ["S", 0.3373, 0.3479, 0.0013], ["S", 0.3352, 0.3443, 0.1252], ["Mo", 0.8354, 0.0145, 0.0629], ["S", 0.5012, 0.6801, 0.0021], ["S", 0.5038, 0.6786, 0.1262], ["Mo", 0.6688, 0.1788, 0.0646], ["S", 0.3371, 0.8464, 0.0031], ["S", 0.3351, 0.847, 0.1269], ["Mo", 0.835, 0.5119, 0.0633], ["S", 0.5037, 0.1788, 0.002], ["S", 0.5019, 0.1804, 0.1262], ["Mo", 0.0017, 0.8454, 0.0615], ["S", 0.6686, 0.5113, 0.0011], ["S", 0.6683, 0.512, 0.1249], ["Mo", 0.0021, 0.3459, 0.0641], ["S", 0.6674, 0.0126, 0.0025], ["S", 0.671, 0.0132, 0.1269], ["Zr", 0.0464, 0.2909, 0.3563], ["Zr", 0.9601, 0.7629, 0.3632], ["O", 0.1308, 0.441, 0.4219], ["O", 0.9307, 0.9378, 0.4735], ["O", 0.9407, 0.4516, 0.77], ["B", 0.1083, 0.2073, 0.5541], ["O", 0.515, 0.3943, 0.3855], ["O", 0.7754, 0.5076, 0.2789], ["Zr", 0.2592, 0.8898, 0.4782], ["Zr", 0.7325, 0.8133, 0.4184], ["Zr", 0.6349, 0.6145, 0.2804], ["O", 0.2558, 0.7523, 0.3208], ["Zr", 0.7054, 0.008, 0.2821], ["Zr", 0.3864, 0.2236, 0.5314], ["O", 0.4874, 0.949, 0.2807], ["O", 0.7736, 0.2084, 0.6914], ["O", 0.8465, 0.7055, 0.4379], ["O", 0.8745, 0.0014, 0.2543], ["O", 0.8558, 0.0287, 0.6662], ["Zr", 0.6976, 0.971, 0.7215], ["O", 0.352, 0.674, 0.3973], ["N", 0.6084, 0.7631, 0.7192], ["Zr", 0.8785, 0.7537, 0.525], ["Zr", 0.2083, 0.5493, 0.6198], ["O", 0.9035, 0.6084, 0.5719], ["O", 0.6695, 0.3647, 0.7038], ["N", 0.3555, 0.1236, 0.3356], ["O", 0.4833, 0.016, 0.4249], ["O", 0.5495, 0.0445, 0.7545], ["N", 0.0351, 0.4515, 0.3272], ["B", 0.68, 0.9006, 0.5202], ["O", 0.5737, 0.6366, 0.438], ["O", 0.7001, 0.5484, 0.5129], ["O", 0.1928, 0.6703, 0.4726], ["B", 0.2919, 0.0371, 0.6662], ["O", 0.6004, 0.1742, 0.5976], ["Zr", 0.9947, 0.3588, 0.4919], ["O", 0.8329, 0.1729, 0.3338], ["O", 0.1448, 0.2165, 0.6895], ["O", 0.8714, 0.4576, 0.478], ["O", 0.6873, 0.7783, 0.5286], ["O", 0.8463, 0.3711, 0.6122], ["Zr", 0.7928, 0.1559, 0.6118], ["O", 0.3648, 0.9679, 0.6559], ["O", 0.1469, 0.9516, 0.6613], ["O", 0.8091, 0.2371, 0.5272], ["O", 0.3956, 0.3902, 0.4874], ["O", 0.0777, 0.611, 0.6612], ["Zr", 0.741, 0.3851, 0.5514], ["O", 0.1387, 0.8132, 0.4054], ["B", 0.1421, 0.3377, 0.6854], ["O", 0.8316, 0.5908, 0.6837], ["N", 0.6908, 0.2791, 0.3864], ["O", 0.6587, 0.9666, 0.5612], ["B", 0.1854, 0.5619, 0.8841], ["O", 0.3971, 0.5496, 0.5969], ["Zr", 0.3047, 0.9525, 0.2925], ["O", 0.0758, 0.8552, 0.2965], ["O", 0.1047, 0.451, 0.5561], ["O", 0.7586, 0.724, 0.3454], ["O", 0.5159, 0.3845, 0.5812], ["Zr", 0.7014, 0.0916, 0.4092], ["Zr", 0.6299, 0.0743, 0.8287], ["O", 0.9271, 0.1847, 0.4272], ["N", 0.6465, 0.9143, 0.3612], ["O", 0.1519, 0.2362, 0.2942], ["Zr", 0.0295, 0.0457, 0.6364], ["O", 0.2542, 0.7066, 0.889], ["O", 0.9033, 0.5591, 0.375], ["Zr", 0.5553, 0.1494, 0.686], ["O", 0.2283, 0.2894, 0.391], ["Zr", 0.7271, 0.4779, 0.4342], ["O", 0.2728, 0.5082, 0.8774], ["B", 0.5877, 0.6429, 0.7032], ["O", 0.8368, 0.6056, 0.8497], ["O", 0.5871, 0.7718, 0.2677], ["O", 0.2734, 0.4588, 0.6847], ["O", 0.72, 0.2688, 0.8546], ["O", 0.0008, 0.9938, 0.3657], ["O", 0.9403, 0.857, 0.5966], ["O", 0.3668, 0.0294, 0.5417], ["O", 0.4915, 0.4141, 0.2598], ["N", 0.5721, 0.5174, 0.6875], ["O", 0.2703, 0.0959, 0.4575], ["O", 0.4065, 0.8304, 0.5086], ["Zr", 0.8215, 0.3697, 0.32], ["O", 0.2613, 0.7497, 0.5941], ["Zr", 0.8805, 0.4557, 0.8414], ["Zr", 0.472, 0.1855, 0.4064], ["O", 0.3598, 0.5957, 0.4946], ["O", 0.6905, 0.9452, 0.4683], ["Zr", 0.3774, 0.3542, 0.6498], ["O", 0.1119, 0.2413, 0.5006], ["N", 0.2176, 0.2025, 0.5827], ["O", 0.0392, 0.3579, 0.6654], ["O", 0.5947, 0.9853, 0.6522], ["O", 0.576, 0.2905, 0.4833], ["O", 0.5042, 0.9469, 0.8823], ["Zr", 0.0704, 0.7531, 0.6129], ["O", 0.7289, 0.2119, 0.2553], ["Zr", 0.367, 0.3196, 0.319], ["Zr", 0.4474, 0.7558, 0.3268], ["Zr", 0.46, 0.9406, 0.5864], ["O", 0.9774, 0.1518, 0.5786], ["O", 0.0438, 0.4851, 0.8856], ["Zr", 0.367, 0.4959, 0.4202], ["Zr", 0.8942, 0.4349, 0.6928], ["O", 0.7605, 0.024, 0.7975], ["O", 0.7805, 0.7032, 0.2249], ["B", 0.6931, 0.4987, 0.6915], ["Zr", 0.0854, 0.1007, 0.4402], ["Zr", 0.0493, 0.0278, 0.283], ["O", 0.0968, 0.8298, 0.5257], ["Zr", 0.1424, 0.6191, 0.3856], ["O", 0.2299, 0.0489, 0.2356], ["O", 0.4245, 0.5457, 0.3338], ["B", 0.3209, 0.6941, 0.4923], ["N", 0.3766, 0.1822, 0.6789], ["Zr", 0.5129, 0.5595, 0.5344], ["H", 0.2873, 0.1249, 0.2116], ["H", 0.7907, 0.7839, 0.2059], ["H", 0.8221, 0.5521, 0.2459], ["H", 0.6774, 0.2212, 0.226], ["H", 0.1901, 0.7401, 0.8959], ["H", 0.2219, 0.4082, 0.8731], ["H", 0.4251, 0.8524, 0.8865], ["H", 0.8128, 0.6739, 0.8385]]}, "structure_after_r2scan": {"lattice_angstrom": [[11.0, 0.0, 0.0], [-5.5, 9.526, 0.0], [0.0, 0.0, 25.092]], "sites_fractional": [["Mo", 0.1212, 0.7075, 0.0658], ["S", 0.7872, 0.3736, 0.0038], ["S", 0.7877, 0.3753, 0.1283], ["Mo", 0.2868, 0.0403, 0.066], ["S", 0.9543, 0.7066, 0.003], ["S", 0.9549, 0.7075, 0.1272], ["Mo", 0.1198, 0.2077, 0.0655], ["S", 0.7862, 0.8741, 0.0028], ["S", 0.7867, 0.8745, 0.1266], ["Mo", 0.2877, 0.5408, 0.0663], ["S", 0.9538, 0.2085, 0.0031], ["S", 0.954, 0.2075, 0.1282], ["Mo", 0.4542, 0.874, 0.0661], ["S", 0.1213, 0.5404, 0.0044], ["S", 0.1208, 0.541, 0.1286], ["Mo", 0.4536, 0.3734, 0.0658], ["S", 0.1209, 0.041, 0.0032], ["S", 0.1173, 0.04, 0.1269], ["Mo", 0.6197, 0.7067, 0.0654], ["S", 0.2874, 0.3741, 0.0039], ["S", 0.2869, 0.3731, 0.1283], ["Mo", 0.7876, 0.0417, 0.0655], ["S", 0.4532, 0.7074, 0.0035], ["S", 0.4544, 0.7072, 0.1283], ["Mo", 0.6207, 0.2071, 0.0664], ["S", 0.288, 0.8745, 0.0036], ["S", 0.2873, 0.8737, 0.1284], ["Mo", 0.7873, 0.5409, 0.0656], ["S", 0.4541, 0.2066, 0.0039], ["S", 0.4533, 0.2072, 0.1284], ["Mo", 0.9531, 0.8731, 0.0649], ["S", 0.6201, 0.5398, 0.0032], ["S", 0.6196, 0.5399, 0.1274], ["Mo", 0.9541, 0.3742, 0.0662], ["S", 0.6204, 0.0414, 0.0039], ["S", 0.6214, 0.0401, 0.1286], ["Zr", 0.0586, 0.2834, 0.3547], ["Zr", 0.9719, 0.7556, 0.3622], ["O", 0.1426, 0.4322, 0.4202], ["O", 0.9427, 0.9302, 0.4721], ["O", 0.9568, 0.4427, 0.768], ["B", 0.1191, 0.1976, 0.553], ["O", 0.5263, 0.3858, 0.3841], ["O", 0.7941, 0.5086, 0.2764], ["Zr", 0.2726, 0.8818, 0.4764], ["Zr", 0.7434, 0.8046, 0.4182], ["Zr", 0.6496, 0.6093, 0.279], ["O", 0.2677, 0.7434, 0.3194], ["Zr", 0.717, 0.0017, 0.2818], ["Zr", 0.398, 0.214, 0.5312], ["O", 0.4998, 0.9422, 0.2801], ["O", 0.7853, 0.2008, 0.6906], ["O", 0.8588, 0.6983, 0.4365], ["O", 0.8867, 0.9946, 0.2536], ["O", 0.8671, 0.0173, 0.6658], ["Zr", 0.7075, 0.96, 0.72], ["O", 0.3631, 0.6642, 0.3954], ["N", 0.6072, 0.7517, 0.7202], ["Zr", 0.8914, 0.7456, 0.5235], ["Zr", 0.2197, 0.5409, 0.6186], ["O", 0.9153, 0.6007, 0.5711], ["O", 0.6789, 0.3559, 0.7041], ["N", 0.3666, 0.1162, 0.3347], ["O", 0.4954, 0.0093, 0.4237], ["O", 0.5595, 0.0361, 0.7535], ["N", 0.0482, 0.4449, 0.3255], ["B", 0.6929, 0.8937, 0.5188], ["O", 0.5855, 0.6263, 0.4374], ["O", 0.7126, 0.5402, 0.5115], ["O", 0.2061, 0.6625, 0.4708], ["B", 0.3043, 0.0283, 0.6642], ["O", 0.6127, 0.1666, 0.596], ["Zr", 0.0085, 0.3512, 0.4903], ["O", 0.8451, 0.1676, 0.3329], ["O", 0.1592, 0.2097, 0.6879], ["O", 0.8851, 0.4513, 0.4765], ["O", 0.7003, 0.771, 0.5261], ["O", 0.8569, 0.3637, 0.6116], ["Zr", 0.8072, 0.1498, 0.6111], ["O", 0.3794, 0.9608, 0.6543], ["O", 0.1598, 0.942, 0.6599], ["O", 0.8234, 0.2309, 0.5261], ["O", 0.4072, 0.3805, 0.4862], ["O", 0.0868, 0.6021, 0.659], ["Zr", 0.7541, 0.3772, 0.5499], ["O", 0.1512, 0.8055, 0.4036], ["B", 0.153, 0.3294, 0.6838], ["O", 0.8402, 0.5836, 0.6854], ["N", 0.7037, 0.2726, 0.3856], ["O", 0.6723, 0.9587, 0.5603], ["B", 0.2154, 0.5498, 0.8859], ["O", 0.4073, 0.5391, 0.5952], ["Zr", 0.316, 0.9439, 0.2916], ["O", 0.0872, 0.8474, 0.2956], ["O", 0.1151, 0.4433, 0.5549], ["O", 0.7697, 0.717, 0.3445], ["O", 0.5264, 0.3771, 0.5802], ["Zr", 0.7145, 0.0861, 0.4086], ["Zr", 0.6398, 0.0622, 0.8274], ["O", 0.9407, 0.1758, 0.4255], ["N", 0.6591, 0.9078, 0.3605], ["O", 0.1661, 0.2296, 0.2923], ["Zr", 0.0414, 0.036, 0.6358], ["O", 0.2667, 0.6933, 0.8871], ["O", 0.9137, 0.5509, 0.3729], ["Zr", 0.5681, 0.1423, 0.6847], ["O", 0.2398, 0.2807, 0.3896], ["Zr", 0.7404, 0.4699, 0.4332], ["O", 0.3178, 0.5144, 0.8897], ["B", 0.5937, 0.6341, 0.7037], ["O", 0.891, 0.5971, 0.8623], ["O", 0.6007, 0.7673, 0.2669], ["O", 0.2837, 0.452, 0.6841], ["O", 0.7414, 0.2562, 0.8544], ["O", 0.0142, 0.9872, 0.3642], ["O", 0.9547, 0.8497, 0.5947], ["O", 0.3778, 0.02, 0.5409], ["O", 0.5089, 0.4079, 0.259], ["N", 0.5805, 0.5085, 0.6885], ["O", 0.2826, 0.088, 0.457], ["O", 0.4196, 0.8221, 0.5074], ["Zr", 0.8343, 0.3649, 0.3184], ["O", 0.275, 0.741, 0.593], ["Zr", 0.9109, 0.4368, 0.8422], ["Zr", 0.4833, 0.1788, 0.406], ["O", 0.3715, 0.5867, 0.493], ["O", 0.7034, 0.9397, 0.4671], ["Zr", 0.3895, 0.348, 0.6499], ["O", 0.1216, 0.2323, 0.4998], ["N", 0.2286, 0.1922, 0.581], ["O", 0.0489, 0.3471, 0.6631], ["O", 0.6091, 0.9796, 0.6508], ["O", 0.588, 0.282, 0.4825], ["O", 0.5153, 0.9371, 0.8823], ["Zr", 0.0847, 0.7464, 0.6106], ["O", 0.7412, 0.2072, 0.2542], ["Zr", 0.3803, 0.3132, 0.3175], ["Zr", 0.4596, 0.7478, 0.3257], ["Zr", 0.474, 0.934, 0.5849], ["O", 0.9892, 0.1431, 0.5786], ["O", 0.0771, 0.4552, 0.881], ["Zr", 0.3791, 0.4864, 0.4188], ["Zr", 0.9038, 0.4282, 0.6916], ["O", 0.7699, 0.0125, 0.7963], ["O", 0.7944, 0.7091, 0.2233], ["B", 0.7018, 0.4905, 0.6926], ["Zr", 0.0968, 0.0929, 0.4386], ["Zr", 0.0629, 0.0209, 0.2815], ["O", 0.109, 0.819, 0.5235], ["Zr", 0.1542, 0.6112, 0.3839], ["O", 0.2426, 0.0383, 0.2332], ["O", 0.439, 0.5384, 0.3322], ["B", 0.3335, 0.6856, 0.4909], ["N", 0.3887, 0.1737, 0.6755], ["Zr", 0.5251, 0.55, 0.5327], ["H", 0.3042, 0.1163, 0.2106], ["H", 0.8061, 0.7995, 0.2137], ["H", 0.8433, 0.5538, 0.2438], ["H", 0.6883, 0.2163, 0.2253], ["H", 0.1944, 0.7181, 0.888], ["H", 0.2789, 0.4144, 0.8896], ["H", 0.4361, 0.8425, 0.886], ["H", 0.8512, 0.6559, 0.857]]}, "definitions": "The barrier for holes is the channel's valence edge less the insulator's, and that for electrons is the insulator's conduction edge less the channel's. By our own rule, the glass's valence edge passes over one filled level for every 20 anions, which in oxides usually puts it 0.2 to 0.7 eV under the highest, and with nitrogen can put it further. Its conduction edge passes over up to as many empty levels that are spread over fewer than ten atoms.", "run_times": ["r²SCAN and HSE06 on the channel in our DFT code, 2 runs (3 to 12 atoms): 8 to 30 s each on 16 vCPUs (AMD EPYC, Intel Xeon).", "melt, quench and vibrations of the glass with PET-MAD, 6 runs (104 atoms): 1,571 to 3,755 s each on 4 vCPUs (AMD EPYC).", "r²SCAN relaxation of the glass in our DFT code, 6 runs (104 atoms): 183 to 572 s each on 16 vCPUs (AMD EPYC).", "levels of the glass in our DFT code, once with HSE06 and twice with dielectric-dependent PBE0, 6 runs (104 atoms): 199 to 357 s each on 16 vCPUs (AMD EPYC, Intel Xeon).", "melt and quench of the film with PET-MAD, 16 runs (127 atoms): 1,242 to 2,470 s each on 4 vCPUs (AMD EPYC, Intel Xeon).", "relaxation of the sheet on the film with PET-MAD and D3, 16 runs (163 atoms): 419 to 796 s each on 4 vCPUs (AMD EPYC).", "r²SCAN+rVV10 relaxation of the stack in our DFT code, 16 runs (163 atoms): 75 to 118 s each on 16 vCPUs (AMD EPYC, Intel Xeon)."]}